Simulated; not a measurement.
{"formula": "BaFeF4", "space_group": "Cmc2_1", "property": "the electronic and static permittivities, Born charges and optical vibrations at Γ", "method": {"name": "the dielectric response, starting from the crystal as relaxed in r²SCAN+U (U = 2.5 eV on Fe)", "program": "our DFT code", "run_in": "r²SCAN+U, with HSE06's ε∞", "as_run": ["Our DFT code calculated the vibrations at Γ and the Born charges in r²SCAN+U, from the forces and the Berry phases with atoms moved, for the relaxed crystal, in its magnetic order and averaged over that order's domains. Perturbation theory here doesn't take that functional with spin, so the electronic permittivity is HSE06's, on the same structure. In our tests HSE06's electronic permittivity was 5% below the measured one in MnO, and 7 to 25% below PBEsol+U's in four oxides."], "by_quantity": ["birefringence: HSE06, on the structure from r²SCAN+U, of the electrons alone, at long wavelengths; in size", "electronic permittivity: HSE06, on the structure from r²SCAN+U", "refractive index: HSE06, on the structure from r²SCAN+U, of the electrons alone, at long wavelengths"], "in_general": "Perturbation theory gives the electronic permittivity and, except in most magnets, the Born charges. Where it can't take the ground state's functional, another stands in. Harmonic vibrations give the ions' part. Against measurements, r²SCAN's electronic permittivity was typically 5% off (HSE06's 2%), at worst 31% high or 66% low, and the top frequency 3%. Across 120 crystals, r²SCAN's static permittivity was typically 4% off below 20, and 21% above. Our DFT code gives the electrons' response and force constants. A repeat uses VASP. Our own scripts take slopes where runs give only forces or Berry phases, impose symmetry and sum rules, find the modes, and apply Gonze and Lee's formulas."}, "notes": ["Our DFT code calculated the vibrations at Γ and the Born charges in r²SCAN+U, from the forces and the Berry phases with atoms moved, for the relaxed crystal, in its magnetic order and averaged over that order's domains. Perturbation theory here doesn't take that functional with spin, so the electronic permittivity is HSE06's, on the same structure. In our tests HSE06's electronic permittivity was 5% below the measured one in MnO, and 7 to 25% below PBEsol+U's in four oxides."], "values": {"electronic_permittivity": "2.36 (in HSE06, on the structure from r²SCAN+U)", "static_permittivity": 10.4, "refractive_index": "1.535 (in HSE06, on the structure from r²SCAN+U)", "birefringence": "0.036 (in HSE06, on the structure from r²SCAN+U)", "lowest_optical_vibration_at_Γ_in_cm⁻¹": "60 (in r²SCAN+U)", "highest_vibration_at_Γ_without_the_longitudinal_shift_in_cm⁻¹": "484 (in r²SCAN+U)", "highest_vibration_at_Γ_with_the_longitudinal_shift_in_cm⁻¹": 520}, "structure": {"cell": {"a": 4.292, "b": 14.912, "c": 5.719}, "sites": [["Ba", "4a", 0, 0.151, 0], ["Fe", "4a", 0, 0.4124, 0.0349], ["F", "4a", 0, 0.0829, 0.5388], ["F", "4a", 0, 0.3021, 0.2385], ["F", "4a", 0, 0.3248, 0.7626], ["F", "4a", 0, 0.4677, 0.3866]], "relaxed_in": "r²SCAN+U (U = 2.5 eV on Fe)", "starting_structure": "a measured one from the Crystallography Open Database"}, "notes_on_the_results": {"notes": ["Electronic permittivity ε∞, with the ions held: 2.41 along a, 2.30 along b and 2.37 along c, with a mean of 2.36. Well below the gap and above the vibrations, the mean gives a refractive index of 1.535, and the birefringence is 0.036.", "Born charges in e, as means over directions: Ba +2.67 (principal values +2.35, +2.78 and +2.89), Fe +2.23, F1 −1.20 (principal values −1.74, −1.05 and −0.83), F2 −1.26, F3 −1.25 (principal values −1.47, −1.22 and −1.06), F4 −1.19 (principal values −1.64, −0.99 and −0.92). For a shift and a field along c they are +2.68, +2.21, −1.01, −1.23, −1.43 and −1.20.", "Static permittivity, with the ions free and the cell held: 7.88 along a, 13.3 along b and 9.91 along c, with a mean of 10.4. Of the 8.00 that the ions add to the mean, 2.15 comes from the vibration at 60 cm⁻¹ (kinetic energy 64% Ba and 27% F), 1.16 from that at 212 cm⁻¹ (71% F and 25% Fe) and 0.73 from that at 87 cm⁻¹ (51% F, 29% Ba and 20% Fe). The polar vibrations' mean frequency, weighted by what each adds and taken over inverse squares, is 92 cm⁻¹.", "Optical vibrations at Γ, without the longitudinal shift, run from 60 to 484 cm⁻¹, and number 33. The lowest one's kinetic energy is 64% Ba and 27% F, and the highest one's 91% F. With the field that a long polar wave brings, the highest frequency in any direction is 520 cm⁻¹, and that vibration's kinetic energy is 74% F and 26% Fe.", "For comparison, the crystal was relaxed again and calculated wholly in PBEsol, with a U of 3.5 eV on Fe. Its volume there is 1.3% smaller. That gives a mean electronic permittivity of 2.61 and a static one of 11.7, with the lowest vibration at 57 cm⁻¹."]}, "run_times": {"this_calculation": ["Our DFT code, r²SCAN+U finite-difference Γ-point phonons with their ground state (24 atoms, 24 k-points, spin-polarised): 56 min on 16 vCPUs (AMD EPYC).", "Our DFT code, r²SCAN+U single point with Berry-phase polarisation, 37 runs (24 atoms, 36 k-points, spin-polarised): 69 s to 4.0 min each on 16 vCPUs, summing to 65 min.", "Our DFT code, HSE06 single point (24 atoms, 8 k-points, spin-polarised): 3.3 min on 16 vCPUs (AMD EPYC).", "Our DFT code, HSE06 DFPT permittivity and Born charges with their ground state (24 atoms, 8 k-points, spin-polarised): 17 min on 32 vCPUs (Intel Xeon).", "Our DFT code, PBEsol+U single point, 4 runs (24 atoms, spin-polarised): from 9 s (18 k-points, light settings) to 30 s (24 k-points) on 4 vCPUs (AMD EPYC), summing to 63 s.", "Our DFT code, PBEsol+U single point (24 atoms, 120 k-points, spin-polarised): 18 s on 16 vCPUs (AMD EPYC).", "Our DFT code, PBEsol+U search for the lowest filling of the orbitals, 2 runs (24 atoms, 8 k-points, spin-polarised, light settings): 9 to 32 s each on 4 vCPUs (AMD EPYC).", "Our DFT code, PBEsol+U relaxation (24 atoms, 24 k-points, spin-polarised, 6 steps): 13 s on 16 vCPUs (AMD EPYC).", "Our DFT code, PBEsol+U single point with band energies, 2 runs (24 atoms, 120 k-points, spin-polarised): 21 s (bands at 19 k-points) and 3.0 min (bands at 85 k-points) on 16 vCPUs.", "Our DFT code, PBEsol+U DFPT Γ-point phonons, permittivity and Born charges with their ground state (24 atoms, 24 k-points, spin-polarised): 42 min on 16 vCPUs (AMD EPYC).", "Together these used 55 vCPU-hours."]}}